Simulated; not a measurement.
{"formula": "NiPtHfO6", "space_group": "P4_2nm", "property": "magnetocrystalline anisotropy and orbital moments", "method": {"name": "r²SCAN with spin–orbit coupling, by second variation with a local stand-in for r²SCAN's exchange–correlation kernel in the spins' response", "program": "dft", "known_error": "On insulators with first-row d³ or high-spin d⁵ ions in our tests, it missed the measured anisotropy by up to 0.35 meV per magnetic atom."}, "notes": ["The finest k-mesh has 1,176 points, with 218 empty bands and a smearing of 0.1 eV.", "An element's sites are numbered as they come in the structure.", "The remaining notes are on the crystal's structure and ground state.", "With spin–orbit coupling a gap in r²SCAN+U is usually too narrow, so it needn't be nearer the real one than the gap without.", "The magnetic orders were compared without spin–orbit coupling, which is strong on Pt, and can change which is lowest.", "r²SCAN+U can choose the wrong magnetic order, or give one to a crystal that really has none."], "caution": "Some of these results are doubtful; see the notes after them.", "structure": {"cell": {"a": 4.652, "c": 9.34}, "sites": [["Ni", "2a", 0, 0, 0], ["Pt", "2a", 0, 0, 0.3356], ["Hf", "2a", 0, 0, 0.6661], ["O", "4c", 0.1886, 0.1886, 0.1727], ["O", "4c", 0.1979, 0.1979, 0.4954], ["O", "4c", 0.2088, 0.2088, 0.8342]], "relaxed_in": "r²SCAN+U (U = 2.4 eV on Ni)", "starting_structure": "a calculated one from the Alexandria database"}, "values": {"anisotropy_constant_MJ_per_m3": null}, "ground_state": {"method": "r²SCAN+U", "program": "dft", "energy_above_hull_meV_per_atom": 128, "magnetic_order": "antiferromagnetic"}, "notes_on_the_results": {"notes": ["None of the figures below is given as a value, since r²SCAN loses the gap that the crystal has in its ground state.", "Spin–orbit coupling is added to the collinear state by second variation. In r²SCAN the spin moments within atomic spheres are Ni ±1.33, Pt ±0.33, O2 ±0.07, O3 ±0.15 μB. This calculation leaves out the U, so its moments and gap differ from the ground state's. The magnetic atoms are taken to be those of Ni.", "The easy axis comes out as c. Spins at right angles to it, along a, cost 4.54 meV per magnetic atom more, so K = 7.19 MJ/m³, to within about 0.43 from the k-points and their smearing.", "Orbital moments within atomic spheres, in second variation, with the spins along c and then along a, and positive where parallel to the atom's spin: Ni 0.090 and 0.068; Pt 0.049 and 0.061; O1 0.007 and 0.003; O2 0.004 and 0.006; O3 0.017 and 0.010 μB.", "In the calculated order, spins are opposed in all of the Ni–Ni pairs at 4.65 Å and in half at 5.71 Å. The real crystal's pattern can be another.", "The remaining notes are on the crystal's structure and ground state.", "The crystal has moments on Pt, which has no U, and in our tests on such compounds so narrow a gap in r²SCAN+U was typically a seventh of HSE06's."]}, "run_times": {"this_property": ["r²SCAN single point with force-theorem magnetic anisotropy, 3 runs (36 atoms, spin-polarised): from 1.8 min (32 k-points) to 14 min (147 k-points, 1,176-point k-mesh for the non-self-consistent bands) on 16 vCPUs (AMD EPYC), summing to 21 min.", "pymatgen, Ewald sums of magnetic dipoles: 1 s on 4 vCPUs (Intel Xeon).", "Together these used 5.6 vCPU-hours."]}}